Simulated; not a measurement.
{"material": "amorphous SiO₂/largely crystalline HfO₂ with an oxide layer of 50% Ge and 50% Zr", "family": "dipole layers between amorphous silica and largely crystalline hafnia", "design": {"dopant": "Ge", "codopant": "Zr", "share": 50}, "added_cations_1e14_per_cm2": {"Ge": 3.63, "Zr": 3.63}, "method": "Learned potentials made this structure. NEP89 quenched the two films, and PET-MAD relaxed them, and then, with every mass set to 25 u, melted the middle of the stack at 5000 K, held it at 3200 K for 4.5 ps, cooled it to 1400 K in 9 ps and then to 100 K, and relaxed it. r²SCAN at 500 eV (PAW, Γ point, dipole correction) then relaxed it for up to 12 steps, towards 0.12 eV/Å. Atoms tagged 0 stayed where the potentials put them, and those tagged 2 moved as one body. The undoped stacks' and crystalline oxides' values were calculated beforehand in the DFT code, with the same PAW files. A threshold shift is the vacuum step of a blank, which is the same stack with a layer of HfO₂, less this stack's.", "check_against_measurements": "This method missed its check: for six elements, differences between mean shifts were 0.32 V off, where 0.25 was allowed and predicting no change gives 0.44. That supports a large change's direction, and not its size. The other quantities are unchecked. No measured shift was compared for Ge. No measured shift was compared for Zr.", "limits": "There is no silicon channel, gate metal or fixed charge, and the layer was put at the interface by hand. The potentials have no explicit long-range electrostatics. PET-MAD's energies favour large dipoles more than r²SCAN's do, so it probably exaggerates differences between layers. The slab's free faces can set its gap. The melt's height is fixed by an assumed volume for each oxide, which the added thickness mostly repeats.", "note": "This is one small glass. Its step scatters from glass to glass by 0.6 to 1.2 V, depending on the layer, so only the mean of many is a prediction. A state's shares are as the DFT code divides it among the atoms, and another division would give other shares.", "zero_of_the_shifts": "The blank only adds HfO₂ to HfO₂, which should shift nothing, yet its vacuum step lies 0.26 ± 0.05 V from that of the stack with no layer, for an unknown cause. So the zero of these shifts is unsure by about that much, and those from the blank were mostly more negative than the measured ones. This layer's mean shift is negative from the blank and positive from the stack with no layer, so the calculation doesn't show which way it moves a threshold.", "threshold_shift_of_all_cells_V": {"mean": -0.046, "standard_error": 0.062, "cells": 127, "mean_from_the_stack_with_no_layer": 0.218}, "r2SCAN": {"vacuum_step_hafnia_less_silica_eV": -1.98, "slab_gap_eV": 2.298, "highest_filled_state_shares": {"O": 0.93, "Si": 0.07, "Hf": 0.0, "Ge": 0.0, "Zr": 0.0}, "lowest_empty_state_shares": {"O": 0.36, "Si": 0.0, "Hf": 0.24, "Ge": 0.02, "Zr": 0.39}, "threshold_shift_V": 0.461, "largest_force_left_eV_per_angstrom": 0.093, "dopants": {"Ge": {"effective_coordination_number": 3.9, "oxygen_bond_angstrom": 1.742, "share_of_its_oxygens_on_Si": 0.27, "share_of_its_oxygens_on_Hf": 0.47}, "Zr": {"effective_coordination_number": 5.68, "oxygen_bond_angstrom": 2.105, "share_of_its_oxygens_on_Si": 0.21, "share_of_its_oxygens_on_Hf": 0.68}}, "Si_O_Si_bridges": 42, "oxygens_on_one_Si": 12, "O_O_bonds": 0}, "structure_from_the_learned_potentials": {"cell_angstrom": [10.5, 10.5, 29.0], "elements": "O Si O Si O O O Si O O Si Si O O Si Si O Si O Si O O O O O O Si O O Si Si O Si O O O O O O O O O Si O Si Si Si Si O O O O O O O O Si Si O O O O Si Si O O Si O O O O Si O O Hf O Hf O O O O O O O Hf Hf O Hf O O O O O O O O O O O Hf O Hf O O O Hf Hf O Hf O Hf O O O O Hf O O O O O Hf Hf Hf O Hf O Hf O O O O O Hf Hf O Hf Hf Hf O Hf O Hf O O O O O O Ge O O O O Zr O Ge Ge O O Zr O Zr O Zr O O Ge", "tags": "100110101110011100010110001110011100100000011001011110001000101100111110121121111111111222122111222222212111222122212121222111112221211222211122111111111111111111111111", "positions_angstrom": [[7.399, 10.049, 10.64], [8.084, 5.656, 6.459], [2.458, 1.23, 7.655], [0.873, 9.962, 12.267], [4.08, 6.146, 9.806], [4.621, 7.228, 5.364], [2.433, 3.576, 9.63], [8.967, 0.831, 7.044], [3.973, 7.453, 12.09], [5.708, 8.19, 10.237], [2.782, 3.529, 11.167], [7.81, 8.662, 6.661], [7.625, 8.585, 8.294], [8.389, 6.95, 10.47], [3.145, 6.492, 11.079], [6.637, 9.228, 9.418], [8.011, 5.58, 8.088], [2.859, 3.557, 5.626], [8.404, 7.239, 6.132], [8.103, 6.936, 12.05], [5.014, 1.647, 7.102], [1.117, 8.516, 13.001], [0.114, 0.498, 13.327], [6.356, 9.006, 6.029], [0.539, 3.223, 7.824], [4.599, 8.04, 7.828], [5.778, 2.721, 10.968], [9.216, 4.579, 10.2], [6.584, 7.215, 12.449], [5.016, 5.669, 5.778], [3.93, 6.607, 8.254], [0.018, 9.967, 10.918], [1.229, 7.422, 9.047], [2.795, 5.09, 11.859], [9.648, 1.973, 6.095], [4.716, 5.544, 7.356], [1.386, 1.305, 9.697], [10.43, 6.488, 8.812], [6.643, 5.344, 5.694], [5.637, 10.237, 8.617], [2.336, 6.854, 8.012], [2.965, 3.714, 7.238], [6.07, 1.26, 8.249], [6.781, 3.976, 11.154], [5.405, 8.137, 11.824], [10.417, 3.417, 6.305], [4.815, 8.59, 6.298], [6.83, 0.08, 12.101], [9.85, 0.458, 8.338], [6.226, 1.555, 11.953], [7.895, 0.224, 13.286], [1.89, 2.939, 12.395], [1.771, 7.145, 10.574], [3.967, 4.629, 5.031], [7.546, 1.38, 7.602], [0.984, 8.976, 8.903], [5.888, 8.368, 16.945], [3.644, 0.997, 6.513], [3.87, 9.921, 6.083], [9.304, 4.615, 6.074], [4.294, 3.063, 11.402], [1.226, 3.705, 5.323], [9.012, 5.93, 9.316], [8.367, 4.043, 11.444], [8.76, 9.914, 6.256], [3.258, 1.998, 5.267], [0.511, 0.02, 9.405], [5.577, 9.595, 12.493], [5.907, 2.294, 9.443], [8.294, 5.342, 12.596], [9.055, 7.808, 12.996], [2.073, 2.758, 8.19], [2.369, 0.1, 12.401], [3.196, 9.071, 22.147], [3.184, 3.334, 16.738], [8.797, 2.669, 20.258], [1.444, 7.956, 22.432], [1.842, 7.778, 20.335], [3.2, 6.656, 18.198], [0.062, 7.416, 15.5], [0.473, 2.824, 14.527], [8.12, 0.104, 19.257], [4.857, 2.54, 20.303], [3.064, 3.934, 18.907], [3.03, 1.875, 19.586], [2.922, 5.714, 19.941], [4.782, 9.197, 17.712], [10.194, 0.043, 23.535], [8.443, 4.141, 23.961], [4.942, 4.14, 23.969], [7.231, 4.821, 19.202], [8.446, 1.335, 23.91], [1.446, 9.395, 23.959], [4.9, 7.926, 20.207], [10.002, 1.364, 18.055], [1.256, 2.219, 20.317], [10.193, 9.071, 22.146], [8.443, 9.393, 23.961], [4.943, 6.584, 23.912], [3.195, 5.291, 23.537], [10.191, 1.294, 21.951], [3.196, 0.04, 23.538], [1.441, 6.585, 23.904], [9.606, 9.634, 16.826], [1.44, 1.336, 23.908], [9.838, 0.801, 19.988], [10.325, 7.55, 19.79], [5.238, 7.457, 15.771], [6.694, 0.041, 23.538], [3.196, 3.821, 22.146], [8.442, 2.705, 22.435], [7.16, 2.488, 17.996], [6.69, 3.822, 22.148], [3.196, 1.294, 21.955], [4.944, 9.392, 23.965], [9.061, 1.76, 13.794], [6.688, 6.545, 21.956], [3.159, 5.748, 14.891], [6.691, 9.072, 22.145], [0.099, 9.526, 19.401], [10.194, 6.543, 21.951], [8.442, 7.956, 22.435], [6.692, 5.29, 23.539], [1.026, 10.345, 17.367], [6.862, 7.399, 17.872], [8.724, 7.845, 16.475], [9.031, 1.541, 15.835], [3.336, 8.645, 18.955], [1.447, 4.143, 23.961], [3.195, 6.544, 21.954], [4.947, 1.335, 23.914], [4.954, 5.351, 19.869], [8.445, 6.582, 23.905], [5.426, 3.656, 18.76], [6.543, 6.702, 19.828], [10.195, 3.819, 22.146], [4.944, 7.954, 22.436], [1.446, 2.705, 22.434], [10.195, 5.291, 23.534], [8.374, 7.597, 20.313], [8.088, 0.524, 17.367], [2.604, 0.018, 18.907], [4.943, 2.704, 22.438], [6.692, 1.296, 21.954], [4.368, 2.138, 17.776], [0.479, 5.71, 13.425], [0.967, 5.807, 19.122], [8.047, 6.36, 15.301], [1.398, 4.558, 16.313], [4.798, 5.801, 15.459], [5.799, 5.098, 14.207], [9.027, 2.774, 12.08], [9.8, 7.063, 17.908], [1.771, 8.472, 17.486], [1.868, 4.424, 13.924], [9.503, 4.151, 17.699], [8.358, 3.53, 18.826], [0.094, 7.36, 13.738], [7.098, 9.363, 16.402], [1.719, 0.189, 15.566], [10.495, 2.858, 16.578], [1.72, 2.066, 17.384], [1.27, 6.467, 17.216], [8.106, 3.466, 14.591], [1.999, 1.284, 13.942], [3.149, 2.842, 14.806], [4.856, 4.662, 16.848], [7.536, 5.025, 14.346]]}, "structure_after_r2SCAN": {"cell_angstrom": [10.5, 10.5, 29.0], "elements": "O Si O Si O O O Si O O Si Si O O Si Si O Si O Si O O O O O O Si O O Si Si O Si O O O O O O O O O Si O Si Si Si Si O O O O O O O O Si Si O O O O Si Si O O Si O O O O Si O O Hf O Hf O O O O O O O Hf Hf O Hf O O O O O O O O O O O Hf O Hf O O O Hf Hf O Hf O Hf O O O O Hf O O O O O Hf Hf Hf O Hf O Hf O O O O O Hf Hf O Hf Hf Hf O Hf O Hf O O O O O O Ge O O O O Zr O Ge Ge O O Zr O Zr O Zr O O Ge", "tags": "100110101110011100010110001110011100100000011001011110001000101100111110121121111111111222122111222222212111222122212121222111112221211222211122111111111111111111111111", "positions_angstrom": [[7.407, 10.04, 10.62], [8.084, 5.656, 6.459], [2.458, 1.23, 7.655], [0.918, 9.836, 12.228], [4.087, 6.124, 9.797], [4.621, 7.228, 5.364], [2.458, 3.54, 9.627], [8.967, 0.831, 7.044], [3.998, 7.39, 12.087], [5.748, 8.152, 10.24], [2.814, 3.478, 11.157], [7.81, 8.662, 6.661], [7.625, 8.585, 8.294], [8.415, 6.884, 10.491], [3.151, 6.449, 11.072], [6.632, 9.221, 9.411], [8.011, 5.58, 8.088], [2.859, 3.557, 5.626], [8.404, 7.239, 6.132], [8.122, 6.831, 12.063], [5.014, 1.647, 7.102], [1.144, 8.386, 12.959], [0.204, 0.356, 13.329], [6.356, 9.006, 6.029], [0.539, 3.223, 7.824], [4.599, 8.04, 7.828], [5.799, 2.669, 10.987], [9.25, 4.522, 10.162], [6.599, 7.096, 12.448], [5.016, 5.669, 5.778], [3.93, 6.607, 8.254], [0.013, 9.906, 10.92], [1.231, 7.422, 9.046], [2.789, 5.042, 11.844], [9.648, 1.973, 6.095], [4.716, 5.544, 7.356], [1.373, 1.285, 9.734], [10.43, 6.488, 8.812], [6.643, 5.344, 5.694], [5.637, 10.237, 8.617], [2.336, 6.854, 8.012], [2.965, 3.714, 7.238], [6.07, 1.26, 8.249], [6.844, 3.886, 11.162], [5.442, 8.056, 11.823], [10.417, 3.417, 6.305], [4.815, 8.59, 6.298], [6.852, 0.024, 12.092], [9.85, 0.458, 8.338], [6.198, 1.486, 11.979], [7.947, 0.166, 13.249], [1.964, 2.836, 12.391], [1.783, 7.123, 10.568], [3.967, 4.629, 5.031], [7.546, 1.38, 7.602], [0.984, 8.976, 8.903], [5.974, 8.142, 16.95], [3.644, 0.997, 6.513], [3.87, 9.921, 6.083], [9.304, 4.615, 6.074], [4.337, 3.08, 11.425], [1.226, 3.705, 5.323], [9.028, 5.895, 9.31], [8.43, 3.951, 11.408], [8.76, 9.914, 6.256], [3.258, 1.998, 5.267], [0.501, 0.014, 9.414], [5.646, 9.499, 12.516], [5.897, 2.263, 9.46], [8.351, 5.231, 12.582], [9.077, 7.675, 13.037], [2.073, 2.758, 8.19], [2.424, -0.044, 12.346], [3.251, 8.753, 22.133], [3.246, 3.139, 16.71], [8.85, 2.394, 20.246], [1.498, 7.639, 22.419], [1.915, 7.518, 20.319], [3.274, 6.425, 18.168], [0.144, 7.249, 15.472], [0.587, 2.644, 14.508], [8.208, -0.133, 19.202], [4.912, 2.274, 20.281], [3.11, 3.692, 18.894], [3.091, 1.638, 19.545], [2.998, 5.472, 19.904], [4.854, 8.944, 17.725], [10.249, -0.274, 23.522], [8.498, 3.823, 23.948], [4.997, 3.823, 23.955], [7.298, 4.57, 19.224], [8.5, 1.017, 23.896], [1.501, 9.077, 23.945], [4.931, 7.634, 20.201], [10.097, 1.137, 18.013], [1.313, 1.931, 20.296], [10.248, 8.753, 22.132], [8.498, 9.075, 23.947], [4.998, 6.266, 23.898], [3.25, 4.973, 23.524], [10.246, 0.976, 21.937], [3.251, -0.278, 23.524], [1.496, 6.267, 23.89], [9.704, 9.444, 16.766], [1.495, 1.019, 23.894], [9.934, 0.554, 19.945], [10.39, 7.311, 19.756], [5.35, 7.24, 15.754], [6.749, -0.276, 23.524], [3.251, 3.503, 22.133], [8.497, 2.388, 22.422], [7.231, 2.262, 17.975], [6.745, 3.504, 22.134], [3.25, 0.976, 21.942], [4.999, 9.074, 23.951], [9.177, 1.637, 13.749], [6.743, 6.227, 21.942], [3.266, 5.544, 14.899], [6.746, 8.755, 22.132], [0.171, 9.277, 19.371], [10.248, 6.225, 21.937], [8.497, 7.638, 22.421], [6.747, 4.972, 23.526], [1.126, 10.143, 17.281], [6.934, 7.169, 17.878], [8.811, 7.662, 16.451], [9.117, 1.353, 15.788], [3.385, 8.408, 18.94], [1.502, 3.825, 23.947], [3.25, 6.226, 21.94], [5.002, 1.017, 23.9], [5.018, 5.094, 19.834], [8.5, 6.264, 23.891], [5.497, 3.399, 18.747], [6.603, 6.452, 19.814], [10.25, 3.501, 22.132], [4.999, 7.636, 22.423], [1.5, 2.387, 22.42], [10.25, 4.973, 23.521], [8.446, 7.31, 20.303], [8.181, 0.312, 17.324], [2.669, -0.207, 18.854], [4.998, 2.386, 22.424], [6.747, 0.978, 21.94], [4.417, 1.924, 17.746], [0.539, 5.569, 13.42], [1.042, 5.586, 19.071], [8.119, 6.203, 15.293], [1.472, 4.368, 16.284], [4.908, 5.584, 15.457], [5.916, 4.848, 14.224], [9.078, 2.676, 12.052], [9.883, 6.868, 17.87], [1.866, 8.268, 17.443], [1.935, 4.288, 13.915], [9.584, 3.924, 17.741], [8.42, 3.29, 18.832], [0.145, 7.222, 13.709], [7.17, 9.152, 16.408], [1.848, -0.02, 15.505], [10.539, 2.672, 16.55], [1.782, 1.87, 17.321], [1.352, 6.272, 17.177], [8.361, 3.372, 14.639], [2.107, 1.131, 13.906], [3.242, 2.68, 14.782], [4.938, 4.444, 16.845], [7.656, 4.866, 14.332]]}, "run_times": ["melt and quench of 2 cells with the learned potential PET-MAD, 64 runs (168 atoms): 2,109 to 6,136 s each on 4 vCPUs (AMD EPYC, Intel Xeon).", "r²SCAN relaxation, 128 runs (168 atoms): 109 to 1,569 s each on 16 vCPUs (AMD EPYC, Intel Xeon).", "HSE06 single point, 4 runs (168 atoms): 424 to 1,477 s each on 16 vCPUs (AMD EPYC, Intel Xeon)."]}